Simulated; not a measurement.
{"material": "P6₃/mmc Pm(0001) on P6₃/mmc NiSb(10-10)", "family": "joints between two conductors", "design": {"substrate": "NiSb", "film": "Pm", "fit": 1}, "method": "One abrupt interface between two stoichiometric slabs in vacuum, at 0 K, with the film strained to the substrate. Indices are on the axes of each space group's standard setting. Each crystal was relaxed beforehand in r²SCAN+rVV10 in VASP. The learned potential PET-MAD ranked its faces and endings, and with D3 chose the arrangement, and but for magnetic metals and some other magnets set the film's thinning and inner displacements and each slab's far face, which DFT holds as they are. r²SCAN+rVV10 in our DFT code (PAW, 480 eV, dipole correction) relaxed up to 6 Å on each side of the interface, and the same atoms of each slab alone, for up to three pairs of endings. The values are those of the pair with the highest work of separation less the cost of its two cuts, which is the potential's less what the bare slabs gain in DFT.", "check_against_measurements": {"summary": "The works were compared with published values for 30 pairs. The 6 pairs of solid elements, whose values rest on estimated surface energies, were 0.27 J/m² off (root mean square), but the 24 of a metal on a carbide, nitride or boride, mostly measured as liquid drops and then raised by 28% (the median by which the solid metals' calculated surface energies exceed their liquids' measured surface tensions), were 1.3 J/m² too high on average, and their differences hardly beat predicting none (1.15 against 1.26 J/m²). The work functions of 41 faces, nearly all of elements, were 0.31 eV off, and 0.11 eV too low on average. Works between other compounds, and the distance, are unchecked. About a fifth of the library was added after this comparison: most of its magnets, ordered alloys and semimetals, every crystal of over 24 atoms, and those with Pr, Nd or a noble gas.", "properties": {"work of separation": {"bar": "missed, with an error in a change of 1.18 J/m², against a bar of 0.45 and 1.44 for predicting no change", "least_change_taken_as_resolved": "1.45 J/m²"}, "contact potential": {"bar": "missed, with an error in a change of 0.41 eV, against a bar of 0.30 and 0.82 for predicting no change", "least_change_taken_as_resolved": "0.45 eV"}}}, "warnings": ["The 4f electrons of Pm are held in the core, as for a trivalent atom, by pslibrary's PAW files with an added f projector that was set by agreement with VASP.", "Nothing tests how far the two crystals would react in time, or whether this interface could be grown. Other faces, endings or oxygen contents can give very different values."], "caution": "Some of these results are doubtful; see the notes after them.", "substrate": {"formula": "NiSb", "space_group": "P6_3/mmc", "lattice_lengths_A": [3.915, 3.915, 5.102], "face": "(10-10)", "cells_in_the_ending": 1, "outer_planes_before_relaxing": "Sb, Ni₂ at 1.1 Å, Sb at 2.3 Å", "on_the_relaxed_bare_face": "each element's outermost atom lies at a depth of 0.0 Å for Sb and 1.2 Å for Ni", "bare_work_function_eV": 4.75}, "film": {"formula": "Pm", "space_group": "P6_3/mmc", "lattice_lengths_A": [3.66, 3.66, 11.747], "face": "(0001)", "cells_in_the_ending": 1, "outer_planes_before_relaxing": "Pm, Pm at 2.9 Å", "note": "The lattice lengths are the unstrained crystal's, and the bare levels the strained film's.", "bare_work_function_eV": 3.38}, "fit": "7 cells of Pm(0001) on 4 of NiSb(10-10), with [1-100] along [1-21-3], in 79.9 Å² and 92 atoms; the film is strained by +1.5% and −3.1% in the plane and +1.3% along its normal", "values": {"work_of_separation_J_per_m2": 2.42, "shortest_distance_across_A": 2.81, "contact_potential_eV": -1.37}, "standard_errors": {}, "definitions": {"work_of_separation_J_per_m2": "The energy to part the interface into two relaxed slabs, with the film still strained.", "shortest_distance_across_A": "The shortest distance between an atom of the substrate and one of the film.", "contact_potential_eV": "The film's work function less the substrate's, on the bare faces that join."}, "search": ["the learned potential PET-MAD, with D3's dispersion, relaxed 32 placings, and has a work of separation of 2.62 J/m² for this one", "NiSb ends, before relaxing and in one cell of its face, in Sb, Ni₂ at 1.1 Å, Sb at 2.3 Å", "Pm ends, before relaxing and in one cell of its face, in Pm, Pm at 2.9 Å", "the potential has no spin, and was given La in place of Pm"], "other_endings": [], "bonding": "shortest distance across 2.81 Å (Pm–Ni, the film's atom first); contacts within 1.17 times their covalent radii and 0.7 Å of both atoms' shortest: Pm–Ni 12.5 per nm² at 2.81–3.76 Å, Pm–Sb 18.8 per nm² at 3.03–3.52 Å", "structure": {"cell_A": [[3.915, 5.102, 0.0], [-11.744, 5.102, 0.0], [0.0, 0.0, 38.4]], "symbols": "Sb Ni Ni Sb Sb Ni Ni Sb Sb Ni Ni Sb Sb Ni Ni Sb Sb Ni Ni Sb Sb Ni Ni Sb Sb Ni Ni Sb Sb Ni Ni Sb Sb Ni Ni Sb Sb Ni Ni Sb Sb Ni Ni Sb Sb Ni Ni Sb Sb Ni Ni Sb Sb Ni Ni Sb Sb Ni Ni Sb Sb Ni Ni Sb Pm Pm Pm Pm Pm Pm Pm Pm Pm Pm Pm Pm Pm Pm Pm Pm Pm Pm Pm Pm Pm Pm Pm Pm Pm Pm Pm Pm", "substrate_atoms": 64, "positions_from_the_learned_potential_A": [[-7.83, 6.38, 7.49], [-5.87, 5.13, 8.65], [-5.87, 7.62, 8.65], [-7.83, 3.83, 9.58], [-5.87, 6.38, 10.85], [-3.92, 5.09, 11.93], [-3.91, 7.66, 11.93], [-5.87, 8.93, 13.05], [-7.83, 6.38, 14.18], [-5.87, 5.11, 15.3], [-5.87, 7.65, 15.29], [-7.83, 3.84, 16.36], [-5.86, 6.39, 17.57], [-7.83, 5.09, 18.62], [-7.82, 7.66, 18.62], [-5.91, 9.0, 19.94], [-3.91, 6.38, 7.49], [-1.96, 5.13, 8.65], [-1.96, 7.62, 8.65], [-3.92, 3.83, 9.58], [-1.96, 6.38, 10.85], [-0.0, 5.09, 11.93], [-3.91, 2.56, 11.93], [-5.87, 3.83, 13.05], [-3.91, 6.38, 14.18], [-1.96, 5.11, 15.3], [-1.95, 7.65, 15.3], [-3.91, 3.83, 16.41], [-1.95, 6.38, 17.58], [-3.9, 5.13, 18.66], [-3.9, 7.71, 18.61], [-5.79, 3.92, 19.87], [0.0, 1.27, 7.49], [-9.79, 5.13, 8.65], [-9.79, 7.62, 8.65], [-7.83, 8.93, 9.58], [-9.79, 6.38, 10.85], [-7.83, 5.09, 11.93], [-7.83, 7.66, 11.93], [1.96, 3.83, 13.05], [0.0, 1.28, 14.18], [-9.79, 5.11, 15.29], [-9.79, 7.65, 15.29], [-7.83, 8.93, 16.37], [-9.79, 6.38, 17.57], [-7.84, 10.19, 18.61], [-0.01, 2.58, 18.63], [2.02, 3.72, 19.99], [0.0, 6.38, 7.49], [1.96, 5.13, 8.65], [-1.96, 2.52, 8.65], [-0.0, 3.83, 9.58], [-1.96, 1.28, 10.85], [-7.83, 10.2, 11.93], [0.0, 2.56, 11.93], [-1.96, 3.83, 13.05], [0.0, 6.38, 14.18], [1.95, 5.11, 15.29], [-1.96, 2.54, 15.31], [-0.0, 3.82, 16.37], [-1.97, 1.26, 17.58], [-0.01, 5.05, 18.61], [-3.93, 2.53, 18.67], [-2.04, 3.76, 19.92], [-2.8, 5.45, 30.91], [-4.17, 3.67, 28.04], [-4.84, 6.02, 24.87], [-3.95, 3.86, 22.49], [-5.6, 7.63, 30.91], [-6.96, 5.86, 28.04], [-7.55, 7.65, 25.25], [-7.66, 6.24, 21.19], [-6.15, 3.99, 30.91], [-3.61, 7.31, 28.04], [-7.74, 4.26, 24.8], [-3.76, 6.87, 21.24], [3.35, 4.72, 30.91], [1.98, 2.94, 28.04], [1.33, 5.56, 24.89], [1.94, 3.15, 23.16], [-8.95, 6.18, 30.91], [-6.4, 9.5, 28.04], [0.64, 1.32, 25.19], [-6.35, 9.39, 23.08], [-3.36, 1.8, 30.91], [-0.81, 5.13, 28.04], [-1.62, 6.99, 24.76], [-0.1, 5.92, 21.23], [-0.0, 3.26, 30.91], [-1.37, 1.48, 28.04], [-1.68, 3.71, 24.61], [-0.19, 1.36, 21.17]], "relaxed_positions_A": [[-7.83, 6.38, 7.49], [-5.87, 5.13, 8.65], [-5.87, 7.62, 8.65], [-7.83, 3.83, 9.58], [-5.87, 6.38, 10.85], [-3.92, 5.09, 11.93], [-3.91, 7.66, 11.93], [-5.87, 8.93, 13.05], [-7.83, 6.38, 14.18], [-5.86, 5.1, 15.32], [-5.87, 7.65, 15.29], [-7.82, 3.83, 16.37], [-5.84, 6.39, 17.6], [-7.84, 5.1, 18.59], [-7.82, 7.66, 18.6], [-5.9, 8.99, 19.85], [-3.91, 6.38, 7.49], [-1.96, 5.13, 8.65], [-1.96, 7.62, 8.65], [-3.92, 3.83, 9.58], [-1.96, 6.38, 10.85], [-0.0, 5.09, 11.93], [-3.91, 2.56, 11.93], [-5.87, 3.83, 13.05], [-3.91, 6.38, 14.18], [-1.97, 5.1, 15.32], [-1.94, 7.65, 15.33], [-3.91, 3.83, 16.5], [-1.94, 6.37, 17.65], [-3.88, 5.15, 18.77], [-3.9, 7.72, 18.63], [-5.85, 3.93, 19.79], [0.0, 1.27, 7.49], [-9.79, 5.13, 8.65], [-9.79, 7.62, 8.65], [-7.83, 8.93, 9.58], [-9.79, 6.38, 10.85], [-7.83, 5.09, 11.93], [-7.83, 7.66, 11.93], [1.96, 3.83, 13.05], [0.0, 1.28, 14.18], [-9.79, 5.11, 15.3], [-9.79, 7.65, 15.29], [-7.83, 8.93, 16.38], [-9.81, 6.39, 17.58], [-7.86, 10.18, 18.62], [-0.02, 2.56, 18.64], [1.99, 3.72, 19.93], [0.0, 6.38, 7.49], [1.96, 5.13, 8.65], [-1.96, 2.52, 8.65], [-0.0, 3.83, 9.58], [-1.96, 1.28, 10.85], [-7.83, 10.2, 11.93], [0.0, 2.56, 11.93], [-1.96, 3.83, 13.05], [0.0, 6.38, 14.18], [1.95, 5.11, 15.31], [-1.96, 2.55, 15.32], [-0.01, 3.82, 16.4], [-1.98, 1.27, 17.62], [0.01, 5.04, 18.66], [-3.92, 2.51, 18.79], [-2.01, 3.76, 19.92], [-2.29, 5.76, 30.87], [-3.65, 3.99, 28.0], [-4.35, 6.15, 25.02], [-4.05, 3.93, 22.27], [-5.08, 7.95, 30.87], [-6.45, 6.17, 28.0], [-7.14, 8.1, 25.42], [-7.7, 6.27, 21.14], [-5.64, 4.31, 30.87], [-3.09, 7.63, 28.0], [-7.52, 4.68, 24.7], [-3.71, 7.2, 21.5], [3.87, 5.04, 30.87], [2.5, 3.26, 28.0], [1.89, 5.61, 24.87], [2.07, 3.17, 22.96], [-8.44, 6.49, 30.87], [-5.89, 9.82, 28.0], [1.18, 1.53, 25.35], [-6.29, 9.27, 22.84], [-2.84, 2.12, 30.87], [-0.3, 5.44, 28.0], [-1.06, 7.36, 24.98], [-0.12, 5.72, 21.43], [0.51, 3.58, 30.87], [-0.86, 1.8, 28.0], [-1.38, 3.87, 24.8], [-0.27, 1.33, 21.16]], "largest_force_eV_per_A": 0.078}, "notes_on_the_results": {"warnings": ["The joined cell has rearranged, moving an atom of Pm in Pm by 1.9 Å, and another search could end elsewhere.", "In the joined cell, through much of the slab of Pm, some distances between neighbours have changed by about 0.3 Å beyond any strain, so it may no longer have the structure that is named."]}, "run_times": ["structure search with the learned potential PET-MAD and D3 (92 atoms): 106 s on 16 vCPUs (Intel Xeon).", "r²SCAN+rVV10 relaxation of a slab in our DFT code, 2 runs (64 to 92 atoms): 56 to 1,101 s each on 16 vCPUs (AMD EPYC, Intel Xeon).", "r²SCAN+rVV10 single point of a slab in our DFT code, 2 runs (64 to 92 atoms): 67 to 1,175 s each on 16 vCPUs (AMD EPYC, Intel Xeon).", "r²SCAN+rVV10 relaxation of a slab in our DFT code (28 atoms): 627 s on 16 vCPUs (Intel Xeon).", "r²SCAN+rVV10 single point of a slab in our DFT code (28 atoms): 106 s on 16 vCPUs (AMD EPYC)."]}